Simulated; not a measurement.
{"formula": "C2H10GaN", "space_group": "C2/c", "property": "orbital make-up of the electronic states", "method": {"name": "r²SCAN+rVV10, with Löwdin's projections of the states", "program": "our DFT code", "known_error": "In our tests on 61 crystals, our DFT code and VASP agreed within 0.05 eV on a centre and 1 point on a share nine times in ten, but another choice of orbitals often changes a share by 10 to 60% of itself, and typically moves a centre by 0.1 eV, or by 0.3 for an early metal's d and 0.7 for a metal's p."}, "notes": ["Our DFT code projects the states on free atoms' orbitals, made orthogonal by Löwdin's method, and our own script averages over energy, so counts and shares are approximate.", "A shell's centre is the mean energy of the middle 80% of its filled states, over all its element's atoms, and its marks are the means around their 10% and 90% points. Its count includes its share of the bonds, so a formally empty shell has one too.", "What a shell has below the lowest energy that is counted, as in the 2s bands of N, O and F, is left out, so its count can be short.", "Energies are from the valence-band top, and states are counted down to −12 eV, or −17 for Ga 4s. A shell may have gaps between its marks, so its centre is a mean and needn't be a level. Weight in a distant band can pull a mark far out, and the centre too.", "The shares of the highest filled and the lowest empty state are means over any states that are degenerate with them. Those within 0.3 eV can differ, since a flatter band nearby can outweigh that state.", "The rest of the states lies in shells that aren't named, such as most elements' outer s, or in no orbital, as between the atoms.", "The remaining notes are on the crystal's structure and ground state.", "In a crystal of molecules, the gap in r²SCAN+rVV10 was typically 35 to 45% narrower than by G₀W₀ in our tests."], "structure": {"cell": {"a": 16.448, "b": 6.163, "c": 10.087, "beta": 100.77}, "sites": [["N", "8f", 0.1394, 0.239, 0.0696], ["H", "8f", 0.0312, 0.1577, 0.1394], ["H", "8f", 0.0445, 0.1915, 0.9018], ["H", "8f", 0.0633, 0.4315, 0.171], ["H", "8f", 0.0753, 0.4672, 0.9311], ["H", "8f", 0.1076, 0.2084, 0.5472], ["H", "8f", 0.1182, 0.2182, 0.2683], ["H", "8f", 0.14, 0.2824, 0.8627], ["H", "8f", 0.1885, 0.3421, 0.0969], ["H", "8f", 0.2439, 0.0795, 0.7168], ["H", "8f", 0.2348, 0.0487, 0.4502], ["Ga", "8f", 0.1893, 0.0711, 0.5733], ["C", "8f", 0.0847, 0.2637, 0.1685], ["C", "8f", 0.0972, 0.2996, 0.9327]], "relaxed_in": "r²SCAN+rVV10", "starting_structure": "a measured one from the Crystallography Open Database"}, "values": {"filled_shells": {"N 2p": {"electrons_per_atom": 3.6, "centre_eV": -4.76, "lower_mark_eV": -8.3, "upper_mark_eV": -0.9}, "H 1s": {"electrons_per_atom": 0.8, "centre_eV": -3.37, "lower_mark_eV": -8.5, "upper_mark_eV": -0.4}, "Ga 4s": {"electrons_per_atom": 0.9, "centre_eV": -4.96, "lower_mark_eV": -6.8, "upper_mark_eV": -3.3}, "Ga 4p": {"electrons_per_atom": 1.8, "centre_eV": -0.83, "lower_mark_eV": -3.0, "upper_mark_eV": -0.2}, "C 2p": {"electrons_per_atom": 3.2, "centre_eV": -4.63, "lower_mark_eV": -7.1, "upper_mark_eV": -3.0}}, "shares_within_0.3_eV_of_the_valence_band_top_percent": {"H 1s": 55, "Ga 4p": 27, "N 2p": 11, "C 2p": 3, "Ga 4s": 1, "the rest": 3}, "shares_within_0.3_eV_of_the_conduction_band_bottom_percent": {"Ga 4p": 37, "H 1s": 21, "C 2p": 8, "Ga 4s": 7, "N 2p": 2, "the rest": 26}, "shares_of_the_highest_filled_state_percent": {"H 1s": 58, "Ga 4p": 28, "N 2p": 10, "C 2p": 2, "Ga 4s": 1, "the rest": 2}, "shares_of_the_lowest_empty_state_percent": {"H 1s": 35, "Ga 4p": 19, "Ga 4s": 19, "C 2p": 1, "N 2p": 1, "the rest": 26}}, "ground_state": {"method": "r²SCAN+rVV10", "program": "our DFT code", "energy_above_hull_meV_per_atom": 162, "magnetic_order": "none"}, "notes_on_the_results": {"notes": ["The remaining notes are on the crystal's structure and ground state.", "Its volume ends 8% smaller than in the measured structure from which it began. The calculation leaves out thermal and zero-point expansion."]}, "run_times": {"this_property": ["Our DFT code, r²SCAN+rVV10 single point with density of states (56 atoms, 75 k-points, 600-point k-mesh for the density of states): 78 s on 16 vCPUs (AMD EPYC)."]}}